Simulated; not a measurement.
{"fragment": "SiH3OH", "formula": "SiH4O", "face": "Ru(10-11)", "about": "Part of a network of reactions for the thermal atomic layer deposition of Ru on itself. The slab was cut from the crystal at rev-vdW-DF2's lattice (a = 2.711, c = 4.276 Å), and is 6.5 Å thick, with its lowest 50% of atoms held. In rev-vdW-DF2 its surface energy is 10% above that of the lowest face that was tried, (0001). In rev-vdW-DF2's tests of this slab with Cl, CO and an adatom, a finer k-mesh than the energies' moved an energy of adsorption by up to 0.02 eV (1.0%), a wider cell (where the site was the same) by 0.008 eV (0.4%), and more held layers by 0.09 eV (4.8%), where the percentages are of those energies' mean size.", "method": "Plane-wave PAW DFT. rev-vdW-DF2 made the structures and vibrations, from starts that learned potentials proposed, and r²SCAN+rVV10, optB88-vdW and RPBE are single points on those structures. optB88-vdW is close kin to rev-vdW-DF2, so their agreement shows little, and RPBE has no dispersion, so it binds large fragments too weakly. A star marks what is adsorbed. Each fragment is alone in its cell on a clean face, where a film that grows is crowded and rough. Energies are electronic, with no zero-point energy unless they say so. The slab is Ru56, with its lowest 28 atoms held, in a cell of 0.93 nm² by 22.5 Å, with a dipole correction. Its k-mesh is 2×2 shifted for structures and 3×3 for energies, which are extrapolated from a Gaussian smearing of 0.2 eV. Each energy had a search for lower electronic states. rev-vdW-DF2's also tested for a magnet, and the other methods have spin only where it found one. Free molecules and solids were relaxed in rev-vdW-DF2 too, in cells and meshes of their own, and each method has one cutoff for them and the slab. Atoms count as bonded within 1.22 times the sum of their covalent radii plus 0.1 Å, and hollows of different stacking aren't told apart. Wavenumbers are with the slab held still, so by the reduced mass the stretch of a bond to one of its atoms is too low, by up to about half where that atom is much the lighter.", "search": "The learned potential PET-MAD relaxed 40 starts, which were made by bringing the free molecule down onto the face, and as that could put its centre on the slab, 24 more that were docked. It then tried 16 changes to the lowest. Another learned potential relaxed 96 more starts. DFT relaxed 3 of the proposed structures.", "known_errors": ["Against 9 binding energies of H, O and small molecules on Ru, Rh and Ir, derived from measurements, the mean absolute error was 0.33 eV (29% of the mean size) in rev-vdW-DF2, 0.49 (43%) in r²SCAN+rVV10, 0.33 (29%) in optB88-vdW and 0.29 (25%) in RPBE. In rev-vdW-DF2, all of them were too strong. RPBE's error is mostly that of NH₃ and two alkanes, which it binds too weakly or not at all. In rev-vdW-DF2, 7 differences between them of over 0.2 eV (0.61 on average) were 25% off, and 100% had the right sign. So rev-vdW-DF2 missed our pass mark (0.2 eV and 25%, with differences under 50% off and 85% right in sign). Trends between faces are barely tested. No measured case had a halogen, a precursor or a large ligand, or was on Mo or a compound.", "A random 75 early fragments were searched again, about three times as hard and from another seed. In rev-vdW-DF2 that found a state over 0.1 eV lower (3% of a mean formation energy) in 6 of them, by at most 0.8 eV. The larger ones among them had had about 50 to 65 starts on PET-MAD, where later ones have 112."], "first_starts_that_became_something_else_on_PET-MAD": {"SiH2OH* + H*": 19, "SiHOH* + 2 H*": 12, "SiOH* + 3 H*": 8}, "outcome": "No minimum was found in which it stays whole. In rev-vdW-DF2 the lowest of its starts relaxed to SiHOH* + 2 H*.", "run_times": ["a search for a fragment's poses with the learned potential PET-MAD (62 atoms): 372 s on 16 vCPUs (Intel Xeon).", "relaxations with a learned potential, and not DFT (62 atoms): 16 s on one shared H100.", "rev-vdW-DF2 relaxation of a slab, 4 runs (56 to 62 atoms): 27 to 489 s each on 16 vCPUs (AMD EPYC, Intel Xeon).", "rev-vdW-DF2 single point on a slab, with a search for lower electronic states, 2 runs (56 atoms): 19 to 218 s each on 16 vCPUs (AMD EPYC).", "r²SCAN+rVV10 single point on a slab, with a search for lower electronic states (56 atoms): 134 s on 16 vCPUs (AMD EPYC).", "optB88-vdW single point on a slab, with a search for lower electronic states (56 atoms): 45 s on 16 vCPUs (AMD EPYC).", "RPBE single point on a slab, with a search for lower electronic states (56 atoms): 65 s on 16 vCPUs (Intel Xeon)."]}